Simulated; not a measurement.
{"material": "amorphous SiO₂/largely crystalline HfO₂ with an oxide layer of Tl, at 3.6×10¹⁴ cations/cm²", "family": "thinner and thicker dipole layers between amorphous silica and largely crystalline hafnia", "design": {"dopant": "Tl", "codopant": null, "share": 50, "cations": 4}, "added_cations_1e14_per_cm2": {"Tl": 3.63}, "method": "Learned potentials made this structure. NEP89 quenched the two films, and PET-MAD relaxed them, and then, with every mass set to 25 u, melted the middle of the stack at 5000 K, held it at 3200 K for 4.5 ps, cooled it to 1400 K in 9 ps and then to 100 K, and relaxed it. r²SCAN at 500 eV (PAW, Γ point, dipole correction) then relaxed it for up to 12 steps, towards 0.12 eV/Å. Atoms tagged 0 stayed where the potentials put them, and those tagged 2 moved as one body. The undoped stacks' and crystalline oxides' values were calculated beforehand in the DFT code, with the same PAW files. A threshold shift is the vacuum step of a blank, which is the same stack with a layer of HfO₂, less this stack's. The blank's layer has as many cations as this one. What HSE06 adds to the blank is taken from a blank with eight. No cell was tested for whether bonds still join the silica to the hafnia.", "check_against_measurements": "At this dose the method failed its check. With La, Al and Y, mean shifts from the blank were 0.165 V off, where predicting no shift gives 0.166, though the three came out in the measured order. From the stack with no layer, which wasn't the check's zero, they were 0.05 V off. The measured values were interpolated or scaled from other doses, and the other elements and quantities are unchecked at this one. No measured shift was compared for Tl.", "limits": "There is no silicon channel, gate metal or fixed charge, and the layer was put at the interface by hand. The potentials have no explicit long-range electrostatics. PET-MAD's energies favour large dipoles more than r²SCAN's do, so it probably exaggerates differences between layers. The slab's free faces can set its gap. The melt's height is fixed by an assumed volume for each oxide, which the added thickness mostly repeats.", "note": "This is one small glass. Its step scatters from glass to glass by 0.6 to 1.2 V, depending on the layer, so only the mean of many is a prediction. A state's shares are as the DFT code divides it among the atoms, and another division would give other shares.", "zero_of_the_shifts": "The blank only adds HfO₂ to HfO₂, which should shift nothing, yet its vacuum step lies 0.21 ± 0.05 V from that of the stack with no layer, for an unknown cause. So the zero of these shifts is unsure by about that much, and those from the blank were mostly more negative than the measured ones.", "threshold_shift_of_all_cells_V": {"mean": -0.675, "standard_error": 0.078, "cells": 127, "mean_from_the_stack_with_no_layer": -0.463}, "r2SCAN": {"vacuum_step_hafnia_less_silica_eV": -1.523, "slab_gap_eV": 3.48, "highest_filled_state_shares": {"O": 0.62, "Si": 0.03, "Hf": 0.01, "Tl": 0.34}, "lowest_empty_state_shares": {"O": 0.35, "Si": 0.01, "Hf": 0.15, "Tl": 0.49}, "threshold_shift_V": -0.794, "largest_force_left_eV_per_angstrom": 0.101, "dopants": {"Tl": {"effective_coordination_number": 4.35, "oxygen_bond_angstrom": 2.702, "share_of_its_oxygens_on_Si": 0.47, "share_of_its_oxygens_on_Hf": 0.68}}, "Si_O_Si_bridges": 44, "oxygens_on_one_Si": 8, "O_O_bonds": 0}, "structure_from_the_learned_potentials": {"cell_angstrom": [10.5, 10.5, 28.0], "elements": "O O Si O Si O O O O O Si Si O O O O O O O Si O O Si O O O O O Si O O O O Si O Si O Si O O Si O O O Si O O O Si O Si Si Si Si Si O O O O O O O O O Si Si Si Si O Si O Si Hf O O O Hf Hf O O O O O O Hf Hf O O O O O O O O O O O O O O O Hf Hf O O Hf Hf O O Hf Hf O O O Hf O O Hf Hf Hf O Hf O O O O O Hf O O Hf Hf O Hf O O O O Hf Hf O O Hf Hf Tl O Tl Tl Tl O", "tags": "000100110111100000111011001101010000010101100100101111111100111110000000112212212121222121111221222222112111122221221122112121122211211112121112111111", "positions_angstrom": [[3.497, 2.172, 6.317], [4.709, 10.22, 8.644], [0.591, 2.062, 8.679], [7.522, 2.66, 9.497], [2.102, 1.363, 6.328], [1.678, 7.81, 5.22], [0.944, 2.036, 10.294], [2.808, 3.503, 11.616], [9.574, 1.588, 8.336], [8.528, 0.571, 10.614], [6.602, 3.961, 9.79], [0.124, 6.459, 11.929], [5.226, 3.486, 10.557], [1.025, 2.388, 5.662], [9.637, 4.157, 6.41], [4.038, 8.484, 5.872], [7.383, 0.137, 8.286], [5.687, 0.768, 6.477], [5.112, 7.305, 10.692], [4.026, 4.408, 11.159], [10.218, 6.155, 10.356], [10.448, 8.305, 8.952], [4.698, 0.999, 9.681], [7.815, 10.309, 19.007], [1.365, 6.654, 7.6], [8.922, 6.267, 8.031], [9.54, 7.702, 12.398], [2.421, 7.859, 9.836], [2.509, 8.99, 5.978], [8.138, 7.766, 10.19], [2.26, 10.498, 5.452], [3.346, 1.133, 10.532], [4.19, 7.248, 8.248], [8.236, 1.189, 9.154], [9.948, 6.637, 5.685], [6.011, 10.142, 7.619], [7.526, 5.428, 5.991], [3.789, 6.994, 9.764], [5.747, 3.474, 6.392], [4.808, 5.314, 12.311], [4.978, 2.168, 6.932], [1.6, 6.922, 12.191], [10.203, 5.126, 12.704], [4.911, 2.234, 8.575], [9.001, 5.64, 6.539], [1.145, 0.991, 15.233], [5.216, 6.1, 6.352], [1.629, 1.094, 7.876], [2.228, 2.014, 11.326], [0.963, 3.523, 8.039], [5.969, 6.198, 11.554], [9.399, 7.098, 9.343], [7.7, 2.362, 14.179], [2.135, 2.031, 14.456], [8.078, 7.988, 11.814], [3.502, 5.42, 10.015], [7.013, 5.172, 10.825], [1.992, 1.471, 12.844], [6.573, 4.87, 8.445], [2.074, 9.091, 7.53], [7.588, 1.379, 15.454], [5.892, 0.693, 10.763], [7.35, 1.448, 12.85], [6.591, 3.547, 14.21], [7.249, 0.446, 11.619], [6.244, 4.941, 6.838], [4.938, 7.596, 6.88], [1.471, 7.997, 8.526], [6.199, 8.6, 7.152], [1.042, 6.544, 6.001], [1.518, 5.007, 5.717], [0.704, 3.779, 6.437], [9.652, 3.84, 18.581], [3.618, 1.784, 15.168], [6.303, 6.457, 20.965], [9.803, 3.934, 20.775], [4.14, 1.192, 17.032], [8.053, 5.341, 21.257], [8.049, 9.221, 22.711], [5.97, 0.156, 17.069], [6.303, 3.932, 20.773], [5.23, 6.762, 15.34], [2.803, 6.456, 20.967], [7.408, 9.426, 12.195], [4.552, 5.342, 21.257], [1.051, 0.094, 21.243], [8.056, 6.782, 22.777], [6.626, 7.719, 17.595], [9.802, 1.213, 20.957], [4.692, 5.186, 19.128], [6.307, 4.913, 16.887], [2.8, 10.172, 16.989], [1.464, 7.698, 17.977], [4.55, 9.222, 22.715], [4.553, 6.781, 22.78], [10.128, 4.72, 16.883], [6.3, 9.185, 20.762], [4.551, 3.968, 22.726], [9.803, 6.459, 20.955], [4.55, 1.526, 22.772], [9.803, 9.188, 20.76], [6.303, 7.931, 22.348], [6.394, 3.954, 18.672], [4.385, 10.482, 19.121], [2.803, 9.182, 20.761], [6.695, 5.358, 14.932], [0.881, 0.694, 17.216], [4.322, 7.953, 18.51], [7.789, 2.637, 18.321], [1.051, 5.342, 21.256], [9.803, 7.929, 22.342], [1.053, 3.968, 22.728], [1.052, 1.525, 22.774], [10.024, 2.033, 17.789], [2.803, 7.931, 22.348], [2.802, 1.208, 20.956], [3.108, 5.275, 17.152], [5.028, 6.508, 17.31], [9.802, 2.675, 22.355], [6.302, 2.674, 22.354], [0.97, 6.275, 15.181], [3.028, 3.868, 18.632], [8.051, 3.968, 22.73], [8.518, 5.716, 14.936], [2.801, 3.932, 20.772], [2.353, 2.228, 17.725], [8.095, 5.076, 19.148], [4.551, 0.092, 21.241], [1.048, 6.78, 22.778], [6.302, 1.209, 20.959], [8.195, 0.908, 17.295], [1.236, 5.985, 17.06], [8.052, 1.526, 22.776], [2.675, 9.09, 18.697], [1.146, 10.403, 19.109], [9.684, 10.175, 16.784], [1.096, 4.768, 19.009], [1.051, 9.22, 22.714], [10.275, 4.61, 14.566], [8.052, 0.095, 21.242], [4.79, 2.744, 18.218], [6.947, 6.998, 12.571], [6.046, 9.31, 18.615], [2.802, 2.674, 22.351], [10.053, 10.474, 13.729], [9.206, 2.909, 14.168], [9.322, 8.038, 18.413], [5.677, 9.246, 14.632], [2.455, 7.866, 14.013], [1.534, 3.506, 14.594]]}, "structure_after_r2SCAN": {"cell_angstrom": [10.5, 10.5, 28.0], "elements": "O O Si O Si O O O O O Si Si O O O O O O O Si O O Si O O O O O Si O O O O Si O Si O Si O O Si O O O Si O O O Si O Si Si Si Si Si O O O O O O O O O Si Si Si Si O Si O Si Hf O O O Hf Hf O O O O O O Hf Hf O O O O O O O O O O O O O O O Hf Hf O O Hf Hf O O Hf Hf O O O Hf O O Hf Hf Hf O Hf O O O O O Hf O O Hf Hf O Hf O O O O Hf Hf O O Hf Hf Tl O Tl Tl Tl O", "tags": "000100110111100000111011001101010000010101100100101111111100111110000000112212212121222121111221222222112111122221221122112121122211211112121112111111", "positions_angstrom": [[3.497, 2.172, 6.317], [4.709, 10.22, 8.644], [0.591, 2.062, 8.679], [7.514, 2.65, 9.492], [2.102, 1.363, 6.328], [1.678, 7.81, 5.22], [0.931, 2.036, 10.284], [2.802, 3.454, 11.652], [9.574, 1.588, 8.336], [8.513, 0.548, 10.605], [6.587, 3.94, 9.781], [0.076, 6.339, 11.924], [5.207, 3.468, 10.55], [1.025, 2.388, 5.662], [9.637, 4.157, 6.41], [4.038, 8.484, 5.872], [7.383, 0.137, 8.286], [5.687, 0.768, 6.477], [5.085, 7.262, 10.698], [4.004, 4.368, 11.175], [10.234, 6.113, 10.328], [10.448, 8.305, 8.952], [4.67, 0.995, 9.671], [7.489, 9.972, 18.922], [1.365, 6.654, 7.6], [8.922, 6.267, 8.031], [9.509, 7.6, 12.381], [2.412, 7.834, 9.843], [2.509, 8.99, 5.978], [8.134, 7.7, 10.165], [2.26, 10.498, 5.452], [3.328, 1.12, 10.538], [4.19, 7.248, 8.248], [8.236, 1.189, 9.154], [9.948, 6.637, 5.685], [6.011, 10.142, 7.619], [7.526, 5.428, 5.991], [3.773, 6.96, 9.755], [5.747, 3.474, 6.392], [4.813, 5.263, 12.329], [4.978, 2.168, 6.932], [1.563, 6.759, 12.227], [10.075, 5.007, 12.656], [4.911, 2.234, 8.575], [9.001, 5.64, 6.539], [0.893, 0.825, 15.178], [5.216, 6.1, 6.352], [1.629, 1.094, 7.876], [2.19, 1.979, 11.334], [0.963, 3.523, 8.039], [5.951, 6.156, 11.539], [9.418, 7.078, 9.336], [7.461, 2.158, 14.182], [1.897, 1.879, 14.437], [8.054, 7.9, 11.783], [3.485, 5.389, 10.032], [7.004, 5.131, 10.832], [1.87, 1.394, 12.814], [6.573, 4.87, 8.445], [2.074, 9.091, 7.53], [7.312, 1.142, 15.427], [5.87, 0.659, 10.72], [7.233, 1.285, 12.83], [6.29, 3.275, 14.181], [7.21, 0.352, 11.561], [6.244, 4.941, 6.838], [4.938, 7.596, 6.88], [1.471, 7.997, 8.526], [6.199, 8.6, 7.152], [1.042, 6.544, 6.001], [1.518, 5.007, 5.717], [0.704, 3.779, 6.437], [9.31, 3.55, 18.5], [3.36, 1.582, 15.165], [5.957, 6.118, 20.879], [9.457, 3.595, 20.689], [3.833, 0.889, 16.992], [7.706, 5.002, 21.171], [7.702, 8.882, 22.624], [5.652, -0.177, 16.975], [5.956, 3.593, 20.687], [4.891, 6.497, 15.264], [2.456, 6.117, 20.88], [7.356, 9.33, 12.102], [4.206, 5.003, 21.171], [0.705, -0.245, 21.156], [7.709, 6.443, 22.691], [6.303, 7.376, 17.562], [9.455, 0.874, 20.871], [4.363, 4.885, 19.043], [5.975, 4.625, 16.787], [2.461, 9.885, 16.912], [1.11, 7.384, 17.998], [4.204, 8.883, 22.628], [4.206, 6.442, 22.694], [9.788, 4.443, 16.807], [5.953, 8.846, 20.675], [4.204, 3.629, 22.64], [9.456, 6.12, 20.869], [4.204, 1.187, 22.685], [9.456, 8.849, 20.673], [5.957, 7.592, 22.261], [6.067, 3.667, 18.576], [4.052, 10.178, 19.035], [2.456, 8.843, 20.674], [6.353, 5.105, 14.832], [0.573, 0.429, 17.146], [3.969, 7.663, 18.372], [7.454, 2.334, 18.273], [0.705, 5.003, 21.17], [9.456, 7.59, 22.256], [0.707, 3.629, 22.642], [0.705, 1.186, 22.687], [9.689, 1.742, 17.721], [2.456, 7.592, 22.262], [2.455, 0.87, 20.869], [2.76, 4.984, 17.085], [4.674, 6.201, 17.214], [9.456, 2.336, 22.269], [5.956, 2.336, 22.267], [0.634, 6.11, 15.187], [2.703, 3.567, 18.554], [7.704, 3.629, 22.643], [8.178, 5.472, 14.827], [2.454, 3.593, 20.686], [2.036, 1.92, 17.687], [7.757, 4.78, 19.059], [4.204, -0.246, 21.155], [0.701, 6.442, 22.691], [5.955, 0.87, 20.873], [7.892, 0.613, 17.252], [0.895, 5.704, 17.042], [7.705, 1.187, 22.689], [2.334, 8.798, 18.615], [0.802, 10.105, 19.022], [9.385, 9.904, 16.666], [0.757, 4.453, 18.938], [0.704, 8.882, 22.627], [9.989, 4.442, 14.512], [7.706, -0.244, 21.156], [4.464, 2.458, 18.132], [6.917, 6.948, 12.555], [5.712, 8.986, 18.531], [2.456, 2.336, 22.265], [9.74, 10.193, 13.883], [8.951, 2.736, 14.192], [8.942, 7.703, 18.269], [5.495, 9.033, 14.537], [2.254, 7.676, 14.128], [1.274, 3.346, 14.605]]}, "run_times": ["melt and quench of 2 cells with the learned potential PET-MAD, 64 runs (150 atoms): 1,851 to 4,333 s each on 4 vCPUs (AMD EPYC, Intel Xeon).", "r²SCAN relaxation, 127 runs (150 atoms): 107 to 1,980 s each on 16 vCPUs (AMD EPYC, Intel Xeon).", "HSE06 single point, 4 runs (150 atoms): 478 to 861 s each on 16 vCPUs (AMD EPYC, Intel Xeon)."]}